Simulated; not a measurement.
{"series": "A molecule breaks one of a surface atom's bonds (the etchant: Cl₂; the proton's relay: none; the surface: Si(110), with one F on each top Si atom; the site: 1; the atom's end groups at first: F; the kind of bond: one to the solid; the earlier steps' gas: F₂)", "what_changes": "the number of earlier steps on that atom", "about": "These values are gathered from the members' own records, and the series may have further members that aren't given here. A pair of members is compared in the methods that have both. The methods disagree on it if two put it in opposite orders, each by more than any stated margin, and it's otherwise too close to tell if one is within that margin. Signs are counted likewise. A percentage is null where the mean size is within the margin. Agreement between methods doesn't show that they're right.", "quantities": [{"quantity": "the reaction energy, in eV", "methods_and_checks": ["Plane-wave PAW DFT on slabs in VASP 6.6.1, with no zero-point terms. A learned potential proposed the structures, r²SCAN+rVV10 converged them, and any other method is a single point on those. Where 17 saddles from the same search were set against experiments, mostly for small molecules on silicon and metals, r²SCAN+rVV10's energy from the gas was off by 0.38 eV on average (70% of their mean size), and too low in 16. Against seven measured activation energies of eliminations from silanes, halodisilanes and germanes in the gas, r²SCAN+rVV10 with zero-point terms was off by 0.18 eV on average (8%), and missed our mark on the changes between like reactions (0.28 eV off, or about 100% of their mean size). On those molecules ωB97M-V (7%) and CCSD(T) (5%) met our marks. The highest step of one atom's removal didn't predict the measured activation energies of eight whole etches of Si and SiO₂, and missed our mark. Three of those, all by halogens or their atoms, had a stage for which no path to a stable product was found, and the other five were off by 0.8 eV on average (about 80%). These checks, and any counts of repeated searches, are from calculations in our DFT code, another code. The quickest 26 of 28 steps that were searched afresh in both codes had the same sort of outcome, though in one a search found only a part of the path. Their r²SCAN+rVV10 barriers and other energies differed by a mean 0.018 eV (under 2%), and by at most 0.05 eV but for two reaction energies (0.13 and 0.28 eV), whose searches probably found different products. The other 2 weren't compared. RPBE has no dispersion term, so can put a state that dispersion binds, as it does a large adsorbed molecule, far too high. The methods' agreement is therefore also counted without it."], "members": [{"member": "0, (*Si)(*SiF)₂SiF, bond to *SiF (a chain bond)", "note": "Its own record lists a doubt. A search for the etchant's first reaction there has a record of its own. It's to the lowest product found. The first search's product gives -1.80 eV in r²SCAN+rVV10. The lowest product also has Si49–F82 formed, which its energy includes.", "r²SCAN+rVV10": -2.24, "HSE06-D3(BJ)": -2.04, "rev-vdW-DF2": -1.88, "RPBE": -0.67}, {"member": "2, (*Si)SiF₃, bond to *Si (a back bond)", "note": "Its own record lists a doubt. Earlier steps left its group in a pit, and the value includes the relief of any strain there.", "r²SCAN+rVV10": -4.29, "HSE06-D3(BJ)": -4.28, "rev-vdW-DF2": -4.1, "RPBE": -4.79}], "agreement": {"margin": 0.03, "all methods but RPBE": {"on_each_member's_sign": {"agree": 2, "disagree": 0}, "on_each_pair's_order": {"agree": 1, "disagree": 0}}, "all methods": {"on_each_member's_sign": {"agree": 2, "disagree": 0}, "on_each_pair's_order": {"agree": 1, "disagree": 0}}, "HSE06-D3(BJ) against r²SCAN+rVV10": {"on_each_member's_sign": {"agree": 2, "disagree": 0}, "on_each_pair's_order": {"agree": 1, "disagree": 0}, "mean_difference": 0.105, "mean_absolute_difference_as_percent_of_the_mean_size": 3.2, "mean_absolute_difference_in_changes_between_members_as_percent_of_their_mean_size": 9.3}, "rev-vdW-DF2 against r²SCAN+rVV10": {"on_each_member's_sign": {"agree": 2, "disagree": 0}, "on_each_pair's_order": {"agree": 1, "disagree": 0}, "mean_difference": 0.275, "mean_absolute_difference_as_percent_of_the_mean_size": 8.4, "mean_absolute_difference_in_changes_between_members_as_percent_of_their_mean_size": 8.3}, "RPBE against r²SCAN+rVV10": {"on_each_member's_sign": {"agree": 2, "disagree": 0}, "on_each_pair's_order": {"agree": 1, "disagree": 0}, "mean_difference": 0.535, "mean_absolute_difference_as_percent_of_the_mean_size": 31.7, "mean_absolute_difference_in_changes_between_members_as_percent_of_their_mean_size": 101.0}}}]}